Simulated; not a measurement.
{"formula": "Ba6AgP", "space_group": "P-31c", "property": "relaxed structure and formation energy", "method": {"name": "r²SCAN", "program": "dft", "known_error": "On alloys and other crystals with few anions or none in our tests, it missed measured formation enthalpies by 0.05 eV per atom and volumes by 1.5% on average. Its competing phases and elements may have used any of our builds. Put on one zero, their energies agreed within 0.13 meV per atom in nine of ten, but about one magnetic run in fifty ended in another state."}, "notes": ["A learned potential took the relaxation's first steps, and DFT finished it. No distortion of lower symmetry was looked for, except any that an order of spins or orbitals brings, so the crystal may be unstable against one.", "The hull is built from a list of measured and predicted phases of these elements, in the same method. Most of those were relaxed by a learned potential and then loosely by DFT, which in a few left the potential's cell as it was.", "In our tests the cohesive energies of 22 transition metals missed by 0.4 eV per atom on average, and a compound carries its elements' errors in proportion.", "The states at the Fermi level are averaged over about 0.1 eV.", "The formation energy is relative to bcc Ba, fcc Ag and black P (measured enthalpies usually start from red P or else from white P, which lies higher).", "Our list of phases has no other structure of this formula, so none was compared.", "r²SCAN can give a metal moments that are too large, or that the real one lacks, and can choose the wrong order."], "structure": {"cell": {"a": 8.071, "c": 15.467}, "sites": [["Ba", "12i", 0.0014, 0.3183, 0.6219], ["Ag", "2c", "1/3", "2/3", 0.25], ["P", "2b", 0, 0, 0]], "relaxed_in": "r²SCAN", "before_relaxation": {"source": "a calculated one from the Alexandria database", "space_group": "P-31c", "cell": {"a": 8.059, "c": 15.448}, "sites": [["Ba", "12i", 0.0022, 0.3215, 0.621], ["Ag", "2c", "1/3", "2/3", 0.25], ["P", "2b", 0, 0, 0]]}}, "values": {"formation_energy_eV_per_atom": -0.415, "energy_above_hull_meV_per_atom": 41, "cohesive_energy_eV_per_atom": 2.73, "band_gap_eV": 0.0, "states_at_fermi_level_per_eV_per_atom": 0.65, "unenhanced_sommerfeld_coefficient_mJ_per_K2_per_mol_of_atoms": 1.54, "density_g_per_cm3": 3.66, "volume_Å3_per_atom": 54.54, "magnetic_order": "ferrimagnetic", "kind_of_order_is_decided_in_this_method": true, "net_moment_μB_per_formula_unit": 0.0, "dimensions_of_bonding": 3, "is_polar": false, "nearest_neighbours_Å": {"Ba–P": 3.18, "Ba–Ag": 3.4}, "neighbours": {"Ba": "1 P at 3.18 Å and 1 Ag at 3.40 Å (P–Ba–Ag 134°)", "Ag": "6 Ba at 3.40 Å [octahedron]", "P": "6 Ba at 3.18 Å [PBa₆ octahedron]"}, "lowest_mixture_of_other_formulas": [{"formula": "Ba", "share_of_atoms": 0.417}, {"formula": "Ba5P3", "space_group": "P6_3/mcm", "share_of_atoms": 0.333, "formation_energy_eV_per_atom": -1.168, "structure_is_by_analogy": true}, {"formula": "BaAg", "space_group": "Pnma", "share_of_atoms": 0.25, "formation_energy_eV_per_atom": -0.267, "structure_is_from": "the Materials Project"}], "energy_above_that_mixture_meV_per_atom": 41}, "run_times": {"relaxation_and_ground_state": ["The learned potential PET-MAD, first guess at the structure, which DFT may not use (16 atoms): 12 s on 4 vCPUs (AMD EPYC).", "r²SCAN single point, 2 runs (16 atoms): 16 s (48 k-points, light settings) and 59 s (12 k-points, spin-polarised) on 4 vCPUs (AMD EPYC).", "r²SCAN single point, 2 runs (16 atoms, 48 k-points, spin-polarised, light settings): 15 to 16 s each on 16 vCPUs (AMD EPYC).", "r²SCAN relaxation, 4 runs (16 atoms): from 17 s (144 k-points, 2 steps) to 50 s (48 k-points, spin-polarised, 6 steps) on 16 vCPUs (AMD EPYC), summing to 2.1 min.", "r²SCAN single point with band energies (16 atoms, 144 k-points, bands at 51 k-points, spin-polarised): 84 s on 16 vCPUs (AMD EPYC).", "Together these used 70 vCPU-minutes."]}}